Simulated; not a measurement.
{"formula": "Ti2Mn4Al3C3", "space_group": "C2/c", "property": "altermagnetism and spin splitting", "method": {"name": "r²SCAN", "program": "The DFT code and BoltzTraP2 26.3.1", "known_error": "Its classing of a given order agreed with a second analysis for all 137 antiferromagnets in our tests, and r²SCAN overstated the largest splitting by 40% in the one metal that we set against photoemission (Yang et al., arXiv:2405.12575)."}, "notes": ["The remaining notes are on the crystal's structure and ground state.", "r²SCAN can give a metal moments that are too large, or that the real one lacks, and can choose the wrong order."], "values": {"is_altermagnet": true, "largest_spin_moment_within_a_sphere_μB": 2.28, "wave_type": "d", "mean_splitting_in_the_top_1_eV_of_filled_states_eV": 0.058, "mean_splitting_in_the_bottom_1_eV_of_empty_states_eV": 0.069, "largest_splitting_in_those_filled_states_eV": 0.285, "largest_spin_polarisation_of_a_current_percent": 22, "is_clearly_below_other_sorts_of_order": null, "best_other_order_less_best_altermagnet_meV_per_magnetic_atom": 7.6}, "structure": {"cell": {"a": 8.817, "b": 5.07, "c": 13.126, "beta": 102.96}, "sites": [["Ti", "8f", 0.0492, 0.0822, 0.9008], ["Mn", "8f", 0.1112, 0.4133, 0.0814], ["Mn", "8f", 0.2241, 0.4188, 0.4184], ["Al", "4e", 0, 0.5033, 0.25], ["Al", "8f", 0.2064, 0.122, 0.2505], ["C", "4c", 0.25, 0.25, 0], ["C", "8f", 0.0839, 0.2518, 0.5001]], "relaxed_in": "r²SCAN", "starting_structure": "a calculated one from the Open Quantum Materials Database"}, "ground_state": {"method": "r²SCAN", "program": "dft", "energy_above_hull_meV_per_atom": 120, "magnetic_order": "antiferromagnetic"}, "notes_on_the_results": {"notes": ["In the calculated order, spins are parallel out to 3.97 Å, and opposed in all of the Mn1–Mn2 pairs at 4.31 Å and in none of the Mn1–Mn1 pairs at 4.91 Å. An element's sites are numbered as they come in the structure. The real crystal's pattern can be another.", "It is an altermagnet, of d-wave type. No translation or inversion takes one spin's atoms to the other's, but a twofold rotation does. So the two spins' bands are split, with a sign that changes across two surfaces through Γ. Of the orders that were searched, the best that isn't an altermagnet lies 10 meV per Mn higher. An order that alternates from cell to cell is no altermagnet. For each of the 5 distinct ways to double the cell, the one that is most like this order was also run, with no atom moved from this order's own relaxed structure. The lowest of those, which alternates across the (001) planes, lies 7.6 meV per Mn higher. The energy that is given for the best other order counts the lowest of the doubled cells too.", "The splittings leave out spin–orbit coupling, and are between each band and the same band of the other spin at its k-point. A mean splitting is over a mesh of 251 k-points that is skewed to keep off the planes where symmetry allows no splitting. The largest splitting found in the top 1 eV of the filled states is 0.29 eV, between −0.76 and −0.48 eV from the Fermi level, at the zone-boundary point k = (0.5, 0.5, −0.5). Bands are paired in order of energy, which understates a splitting where they cross. By BoltzTraP2, at 300 K and with one relaxation time for both spins, a current is polarised by up to 22%, one way roughly along [1 2 0] and the other way roughly along [1 −2 0]. Here k is in the reciprocal axes of the conventional cell."]}, "run_times": {"this_property": ["r²SCAN single point with band energies (24 atoms, 300 k-points, bands at 125 k-points, spin-polarised): 1.8 min on 16 vCPUs (Intel Xeon).", "BoltzTraP2, band interpolation and Boltzmann transport for one spin (24 atoms, 9 bands, 368 irreducible k-points): 3 s on 16 vCPUs (AMD EPYC).", "r²SCAN single point, 6 runs (spin-polarised): from 45 s to 3.2 min (both of those: 48 atoms, 96 k-points) on 16 vCPUs, summing to 9.6 min.", "Together these used 3.0 vCPU-hours."]}}